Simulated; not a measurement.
{"formula": "HoMnSi", "space_group": "Pnma", "property": "electric field gradients and quadrupole couplings", "method": {"name": "r²SCAN", "program": "our DFT code", "known_error": "In our tests on 74 crystals, none a known magnet or with a U, 83 quadrupole couplings lay typically 10% from the measured ones, but small ones can be far off, and in four salts with nearly degenerate d orbitals Fe's Mössbauer splittings were mostly 1.6 to 3 times too large."}, "notes": ["The gradients are for atoms at rest. Vzz is the tensor's principal value of largest size. A coupling is the size of eQVzz/h, for the isotope's tabulated quadrupole moment Q (Stone, IAEA, INDC(NDS)-0833, 2021).", "The gradients are those of the magnetic state, whose order, uneven filling of the orbitals or slight distortion can give a site a gradient or an asymmetry that the structure's symmetry forbids. Where it makes a site's atoms differ, the largest is given. An NQR line leaves out the hyperfine field of that order, which would split it.", "In our tests on five metals of lanthanides with 4f in the core, each relaxed in both codes, our DFT code's and VASP's gradients at atoms other than the lanthanide and Pt differed by up to a quarter, and small ones and their asymmetries by more.", "Any hyperfine field from the 4f moments of Ho is left out.", "The remaining notes are on the crystal's structure and ground state.", "Ho is calculated as trivalent, with its 4f electrons held in the core, so their moment and levels are left out. Its PAW file is pslibrary's, regenerated with an added f projector that was set by agreement with VASP.", "r²SCAN can give a metal moments that are too large, or that the real one lacks, and can choose the wrong order.", "r²SCAN's large moments on Mn made several metals' volumes over 5% too large in our tests."], "caution": "Some of these results are doubtful; see the notes after them.", "values": {"sites": {"Ho": {"Vzz_1e21_V_per_m2": null}, "Mn": {"Vzz_1e21_V_per_m2": 1.84, "asymmetry": 0.87, "Vzz_axis": "at 86° to its shortest bond (to Si)", "isotope": "55Mn", "quadrupole_coupling_size_MHz": 14.7, "highest_NQR_line_MHz": 3.97}, "Si": {"Vzz_1e21_V_per_m2": 1.81, "asymmetry": 0.36}}}, "structure": {"cell": {"a": 6.927, "b": 4.102, "c": 7.91}, "sites": [["Ho", "4c", 0.0179, 0.25, 0.1842], ["Mn", "4c", 0.1455, 0.25, 0.5628], ["Si", "4c", 0.2786, 0.25, 0.8857]], "relaxed_in": "r²SCAN", "starting_structure": "a calculated one from the Materials Project"}, "ground_state": {"method": "r²SCAN", "program": "our DFT code", "energy_above_hull_meV_per_atom": 0, "magnetic_order_without_4f_moments": "antiferromagnetic"}, "notes_on_the_results": {"notes": ["In 10²¹ V/m², Vzz comes out as −4.61 (asymmetry 0.60) at Ho. That isn't given as a value, since the 4f electrons are frozen as a round shell, which leaves out their own gradient.", "By Löwdin's projections, Mn's d orbitals hold 5.57 electrons, and dxy + dx²−y² − (dxz + dyz)/2 − dz² is +0.09, with z along the axis of Vzz. These counts move charge from anions to cations, so they compare only between sites with like neighbours, and to about 0.03 electron. A positive imbalance makes Vzz more positive, but uneven p orbitals, which aren't counted, often outweigh it.", "At Si, a coarser mesh of k-points may change the gradient by up to a quarter, or by 0.04 × 10²¹ V/m² where it is small.", "Where the asymmetry is near 1, Vzz's sign and axis say little.", "The remaining notes are on the crystal's structure and ground state.", "Learned potentials relaxed some other structures of this formula and put them higher, and DFT didn't calculate them, so one may still be lower."]}, "run_times": {"this_property": ["Our DFT code, r²SCAN single point with electric field gradients, 2 runs (12 atoms, spin-polarised): 57 s (400 k-points) and 81 s (840 k-points) on 16 vCPUs (AMD EPYC).", "Our DFT code, r²SCAN single point (12 atoms, 400 k-points, spin-polarised): 58 s on 16 vCPUs (AMD EPYC).", "Together these used 52 vCPU-minutes."]}}